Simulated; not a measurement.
{"formula": "Al10Si2O19", "space_group": "Pm", "property": "electronic permittivity and Born charges", "method": {"name": "HSE06 perturbation theory, with the ions held, on the structure from r²SCAN", "program": "dft", "known_error": "In our tests of HSE06 on 19 crystals without moments, the electronic permittivity was typically 2% from the measured one, and at worst 35% too low."}, "notes": ["Those differ slightly, which adds to the error of any difference between the runs, and can by itself fail a check.", "The indices and the reflectance, at normal incidence, hold well below the gap and above the vibrations, and the polarisability is by Clausius and Mossotti's relation. A single permittivity is a mean over directions, and the single index and the reflectance follow from the mean electronic permittivity. The principal indices are listed lowest first, and the birefringence is their spread.", "Tensors have x along a and y in the plane of a and b, and a Born tensor is that of the atom at its site's listed position, with a row for each direction of the field. An element's sites are numbered in the structure's order.", "The structure's stability wasn't tested in HSE06.", "The remaining notes are on the crystal's structure and ground state.", "The gap in r²SCAN is typically 20 to 30% too narrow, by our tests."], "caution": "Some of these results are doubtful; see the notes after them.", "structure": {"cell": {"a": 7.446, "b": 2.896, "c": 16.071, "beta": 90.77}, "sites": [["Al", "1a", 0, 0, 0], ["Al", "1a", 0.0021, 0, 0.4744], ["Al", "1a", 0.0975, 0, 0.2963], ["Al", "1a", 0.1961, 0, 0.7312], ["Al", "1a", 0.5888, 0, 0.0204], ["Al", "1a", 0.6997, 0, 0.3159], ["Al", "1b", 0.3169, 0.5, 0.8974], ["Al", "1b", 0.3697, 0.5, 0.4115], ["Al", "1b", 0.8456, 0.5, 0.1585], ["Al", "1b", 0.8623, 0.5, 0.6374], ["Si", "1a", 0.4932, 0, 0.5828], ["Si", "1a", 0.693, 0, 0.8464], ["O", "1a", 0.1811, 0, 0.9324], ["O", "1a", 0.2323, 0, 0.4566], ["O", "1a", 0.347, 0, 0.6514], ["O", "1a", 0.4783, 0, 0.858], ["O", "1a", 0.5186, 0, 0.3842], ["O", "1a", 0.6947, 0, 0.6243], ["O", "1a", 0.7127, 0, 0.1102], ["O", "1a", 0.78, 0, 0.9413], ["O", "1a", 0.9135, 0, 0.3719], ["O", "1a", 0.986, 0, 0.6801], ["O", "1a", 0.9796, 0, 0.2033], ["O", "1b", 0.213, 0.5, 0.7909], ["O", "1b", 0.2241, 0.5, 0.3146], ["O", "1b", 0.469, 0.5, 0.9965], ["O", "1b", 0.4888, 0.5, 0.5296], ["O", "1b", 0.6991, 0.5, 0.2562], ["O", "1b", 0.7496, 0.5, 0.8023], ["O", "1b", 0.9376, 0.5, 0.5295], ["O", "1b", 0.9916, 0.5, 0.0575]], "relaxed_in": "r²SCAN", "starting_structure": "a calculated one from the Materials Project"}, "values": {"electronic_permittivity": 2.59, "refractive_index": 1.61, "principal_refractive_indices": [1.591, 1.608, 1.632], "birefringence": 0.041, "reflectance_below_the_gap": 0.055, "electronic_polarisability_Å3_per_formula_unit": 28.7, "electronic_permittivity_tensor": [[2.55, 0, 0.02], [0, 2.66, 0], [0.02, 0, 2.57]], "born_charges_e": [{"site": "Al1", "mean": 2.67, "tensor": [[2.9, 0, -0.38], [0, 2.66, 0], [-0.23, 0, 2.46]]}, {"site": "Al2", "mean": 2.59, "tensor": [[2.45, 0, -0.1], [0, 2.71, 0], [-0.07, 0, 2.6]]}, {"site": "Al3", "mean": 2.57, "tensor": [[2.42, 0, 0.38], [0, 2.67, 0], [0.42, 0, 2.62]]}, {"site": "Al4", "mean": 2.74, "tensor": [[2.75, 0, 0.1], [0, 2.68, 0], [0.01, 0, 2.79]]}, {"site": "Al5", "mean": 2.54, "tensor": [[2.33, 0, 0.35], [0, 2.68, 0], [0.32, 0, 2.63]]}, {"site": "Al6", "mean": 2.64, "tensor": [[2.81, 0, -0.38], [0, 2.66, 0], [-0.27, 0, 2.44]]}, {"site": "Al7", "mean": 3.0, "tensor": [[3.11, 0, 0.11], [0, 3.15, 0], [0.17, 0, 2.73]]}, {"site": "Al8", "mean": 2.93, "tensor": [[2.97, 0, 0.15], [0, 3.17, 0], [0.09, 0, 2.64]]}, {"site": "Al9", "mean": 2.98, "tensor": [[2.16, 0, -0.06], [0, 3.18, 0], [0.12, 0, 3.6]]}, {"site": "Al10", "mean": 2.96, "tensor": [[2.88, 0, 0.04], [0, 3.22, 0], [0.07, 0, 2.79]]}, {"site": "Si1", "mean": 3.33, "tensor": [[3.4, 0, 0.17], [0, 3.62, 0], [0.02, 0, 2.98]]}, {"site": "Si2", "mean": 3.15, "tensor": [[2.85, 0, 0.12], [0, 3.72, 0], [0.03, 0, 2.88]]}, {"site": "O1", "mean": -1.86, "tensor": [[-2.14, 0, 0.55], [0, -1.95, 0], [0.48, 0, -1.49]]}, {"site": "O2", "mean": -1.87, "tensor": [[-2.14, 0, 0.05], [0, -1.92, 0], [-0.02, 0, -1.56]]}, {"site": "O3", "mean": -1.73, "tensor": [[-1.9, 0, 0.7], [0, -1.34, 0], [0.76, 0, -1.95]]}, {"site": "O4", "mean": -1.79, "tensor": [[-2.25, 0, 0.1], [0, -1.79, 0], [0.02, 0, -1.34]]}, {"site": "O5", "mean": -1.85, "tensor": [[-2.13, 0, 0.51], [0, -1.95, 0], [0.5, 0, -1.47]]}, {"site": "O6", "mean": -1.83, "tensor": [[-2.39, 0, -0.4], [0, -1.85, 0], [-0.33, 0, -1.27]]}, {"site": "O7", "mean": -1.82, "tensor": [[-1.45, 0, -0.37], [0, -1.95, 0], [-0.53, 0, -2.07]]}, {"site": "O8", "mean": -1.78, "tensor": [[-1.91, 0, -0.37], [0, -1.32, 0], [-0.38, 0, -2.11]]}, {"site": "O9", "mean": -1.8, "tensor": [[-1.98, 0, -0.22], [0, -1.41, 0], [-0.29, 0, -2.01]]}, {"site": "O10", "mean": -1.85, "tensor": [[-2.02, 0, -0.45], [0, -1.95, 0], [-0.36, 0, -1.57]]}, {"site": "O11", "mean": -1.84, "tensor": [[-1.46, 0, -0.35], [0, -1.94, 0], [-0.52, 0, -2.12]]}, {"site": "O12", "mean": -1.8, "tensor": [[-1.39, 0, -0.31], [0, -1.97, 0], [-0.32, 0, -2.03]]}, {"site": "O13", "mean": -1.75, "tensor": [[-1.7, 0, -0.51], [0, -1.99, 0], [-0.41, 0, -1.55]]}, {"site": "O14", "mean": -1.72, "tensor": [[-1.64, 0, -0.48], [0, -1.98, 0], [-0.39, 0, -1.54]]}, {"site": "O15", "mean": -1.81, "tensor": [[-1.26, 0, -0.3], [0, -2.4, 0], [-0.27, 0, -1.76]]}, {"site": "O16", "mean": -1.77, "tensor": [[-1.38, 0, 0.35], [0, -1.97, 0], [0.4, 0, -1.94]]}, {"site": "O17", "mean": -1.7, "tensor": [[-1.13, 0, 0.2], [0, -2.48, 0], [0.23, 0, -1.49]]}, {"site": "O18", "mean": -1.78, "tensor": [[-1.37, 0, 0.42], [0, -2.0, 0], [0.34, 0, -1.96]]}, {"site": "O19", "mean": -1.75, "tensor": [[-1.4, 0, 0.37], [0, -1.96, 0], [0.4, 0, -1.9]]}]}, "ground_state": {"method": "r²SCAN", "program": "dft", "energy_above_hull_meV_per_atom": 75, "magnetic_order": "none"}, "notes_on_the_results": {"notes": ["The field's k-mesh was a little too coarse. So HSE06's response is corrected by two thirds of the change that r²SCAN shows from that mesh to a converged one, since HSE06's electronic permittivity changed by about that share in our tests. Uncorrected, the mean electronic permittivity is 2.59.", "The remaining notes are on the crystal's structure and ground state.", "Learned potentials relaxed some other structures of this formula and put them higher, and DFT didn't calculate them, so one may still be lower."]}, "run_times": {"this_property": ["HSE06 single point (31 atoms, 10 k-points): 16 s on 16 vCPUs (AMD EPYC).", "HSE06 DFPT permittivity and Born charges with their ground state (31 atoms, 10 k-points): 8.8 min on 16 vCPUs (AMD EPYC).", "r²SCAN DFPT permittivity and Born charges with their ground state (31 atoms, 10 k-points): 47 s on 16 vCPUs (AMD EPYC).", "r²SCAN DFPT permittivity and Born charges with their ground state (31 atoms, 30 k-points, further k-points of its own for the field's response): 70 s on 4 vCPUs (Intel Xeon).", "Together these used 2.7 vCPU-hours."]}}